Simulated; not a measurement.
{"formula": "Ce6Os2Pb", "space_group": "C2/m", "property": "relaxed structure and formation energy", "method": {"name": "r²SCAN", "program": "dft", "known_error": "On alloys and other crystals with few anions or none in our tests, it missed measured formation enthalpies by 0.05 eV per atom and volumes by 1.5% on average. Its competing phases and elements may have used any of our builds. Put on one zero, their energies agreed within 0.13 meV per atom in nine of ten, but about one magnetic run in fifty ended in another state."}, "notes": ["A learned potential took the relaxation's first steps, and DFT finished it. No distortion of lower symmetry was looked for, except any that an order of spins or orbitals brings, so the crystal may be unstable against one.", "The values with spin–orbit coupling rest on a further run, with no atom moved and the spins started along c. All the others leave it out.", "The hull is built from a list of measured and predicted phases of these elements, in the same method. Most of those were relaxed by a learned potential and then loosely by DFT, which in a few left the potential's cell as it was.", "In our tests the cohesive energies of 22 transition metals missed by 0.4 eV per atom on average, and a compound carries its elements' errors in proportion.", "Without spin–orbit coupling, which lowers free atoms of Tl, Pb, Bi and Po, the cohesive energy is too high.", "The states at the Fermi level are averaged over about 0.1 eV.", "A label such as Ce1 counts that element's sites, in the structure's order.", "The formation energy is relative to fcc Ce, hcp Os and fcc Pb.", "Our list of phases has no other structure of this formula, so none was compared.", "r²SCAN leaves the 4f electron of trivalent Ce at the Fermi level, which can make an insulator a metal. A partly filled 4f shell has several states in r²SCAN, and a calculation can end in one that is up to 0.1 eV per atom above the lowest.", "r²SCAN can give a metal moments that are too large, or that the real one lacks, and can choose the wrong order.", "The moment on Ce is the spin alone, without the orbital moment, which opposes the spin and is usually larger."], "caution": "Some of these results are doubtful; see the notes after them.", "structure": {"cell": {"a": 10.565, "b": 4.919, "c": 9.006, "beta": 93.94}, "sites": [["Ce", "4i", 0.0625, 0, 0.3714], ["Ce", "4i", 0.2964, 0, 0.8854], ["Ce", "4i", 0.3971, 0, 0.3322], ["Os", "4i", 0.2655, 0, 0.6134], ["Pb", "2a", 0, 0, 0]], "relaxed_in": "r²SCAN", "before_relaxation": {"source": "a calculated one from the Alexandria database", "space_group": "C2/m", "cell": {"a": 10.72, "b": 4.677, "c": 9.078, "beta": 92.36}, "sites": [["Ce", "4i", 0.0752, 0, 0.3655], ["Ce", "4i", 0.2894, 0, 0.8954], ["Ce", "4i", 0.4029, 0, 0.3271], ["Os", "4i", 0.2585, 0, 0.6138], ["Pb", "2a", 0, 0, 0]]}}, "values": {"formation_energy_eV_per_atom": -0.319, "energy_above_hull_meV_per_atom": 20, "cohesive_energy_eV_per_atom": 5.09, "band_gap_eV": 0.0, "states_at_fermi_level_per_eV_per_atom": 1.73, "unenhanced_sommerfeld_coefficient_mJ_per_K2_per_mol_of_atoms": 4.07, "density_g_per_cm3": 10.16, "volume_Å3_per_atom": 25.94, "magnetic_order": "ferromagnetic", "kind_of_order_is_decided_in_this_method": false, "net_moment_μB_per_formula_unit": 4.16, "formation_energy_with_spin_orbit_eV_per_atom": -0.319, "band_gap_with_spin_orbit_eV": 0.0, "states_at_fermi_level_with_spin_orbit_per_eV_per_atom": 1.77, "dimensions_of_bonding": 3, "is_polar": false, "nearest_neighbours_Å": {"Ce–Os": 2.45, "Ce–Ce": 2.74, "Ce–Pb": 3.36}, "neighbours": {"Ce1": "8 Ce (3 at 2.74 to 3.02 and 5 at 3.58 to 3.75 Å), 4 Os (1 at 2.95, 2 at 3.06 and 1 at 3.48 Å) and 1 Pb at 3.36 Å", "Ce2": "1 Os at 2.45 Å, 3 Pb (1 at 3.36 and 2 at 3.38 Å) and 7 Ce at 3.40 to 3.90 Å", "Ce3": "4 Os (1 at 2.97, 2 at 3.06 and 1 at 3.56 Å), 10 Ce (2 at 3.02 and 8 at 3.58 to 4.09 Å) and 2 Pb at 4.08 Å", "Os": "9 Ce (1 at 2.45, 6 at 2.95 to 3.06 and 2 at 3.48 to 3.56 Å) and 2 Os at 3.20 Å", "Pb": "12 Ce (4 at 3.36, 4 at 3.38 and 4 at 4.08 Å)"}, "lowest_mixture_of_other_formulas": [{"formula": "Ce5Os3", "space_group": "P-1", "share_of_atoms": 0.444, "formation_energy_eV_per_atom": -0.234, "structure_is_by_analogy": true}, {"formula": "Ce5OsPb2", "space_group": "Pbam", "share_of_atoms": 0.444, "formation_energy_eV_per_atom": -0.528, "structure_is_from": "Alexandria"}, {"formula": "Ce", "share_of_atoms": 0.111}], "energy_above_that_mixture_meV_per_atom": 20}, "notes_on_the_results": {"notes": ["The magnetic order is undecided, since the lowest states are too close to rank with confidence."]}, "run_times": {"relaxation_and_ground_state": ["The learned potential PET-MAD, first guess at the structure, which DFT may not use (9 atoms): 16 s on 4 vCPUs (AMD EPYC).", "r²SCAN single point, 3 runs: from 32 s (9 atoms, 160 k-points, light settings) to 77 s (18 atoms, 24 k-points, spin-polarised) on 4 vCPUs (Intel Xeon), summing to 2.9 min.", "r²SCAN single point, 28 runs (spin-polarised): from 20 s (9 atoms, 160 k-points, light settings) to 4.1 min (18 atoms, 240 k-points) on 16 vCPUs (Intel Xeon), summing to 27 min.", "r²SCAN relaxation, 7 runs (spin-polarised): from 73 s (9 atoms, 160 k-points, 11 steps) to 5.8 min (18 atoms, 80 k-points, 12 steps) on 16 vCPUs (Intel Xeon), summing to 19 min.", "r²SCAN single point, 8 runs (spin-polarised): from 3.0 min (18 atoms, 80 k-points, light settings) to 20 min (9 atoms, 400 k-points) on 16 vCPUs (Intel Xeon), summing to 72 min.", "r²SCAN single point (18 atoms, 200 k-points, spin-polarised): 27 min on 32 vCPUs (Intel Xeon).", "r²SCAN relaxation (9 atoms, 160 k-points, spin-polarised, 8 steps): 32 min on 16 vCPUs (Intel Xeon).", "r²SCAN relaxation, 2 runs (spin-polarised): 28 min (9 atoms, 400 k-points, 7 steps) and 71 min (18 atoms, 80 k-points, 8 steps) on 32 vCPUs (Intel Xeon).", "r²SCAN single point with band energies, 2 runs (9 atoms, 480 k-points, bands at 264 k-points, spin-polarised): 70 to 93 s each on 16 vCPUs (Intel Xeon).", "r²SCAN single point with band energies (9 atoms, 480 k-points, bands at 264 k-points, spin-polarised): 6.5 min on 16 vCPUs (Intel Xeon).", "r²SCAN single point with density of states (9 atoms, 100 k-points, 800-point k-mesh for the density of states, spin-polarised): 37 s on 16 vCPUs (Intel Xeon).", "r²SCAN+SOC single point with density of states (9 atoms, 100 k-points, 800-point k-mesh for the density of states): 1.7 min on 16 vCPUs (Intel Xeon).", "Together these used 111 vCPU-hours."]}}